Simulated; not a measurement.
{"formula": "Rb2CaZnF6", "space_group": "Fm-3m", "property": "orbital make-up of the electronic states", "method": {"name": "r²SCAN, with Löwdin's projections of the states", "program": "our DFT code", "known_error": "In our tests on 61 crystals, our DFT code and VASP agreed within 0.05 eV on a centre and 1 point on a share nine times in ten, but another choice of orbitals often changes a share by 10 to 60% of itself, and typically moves a centre by 0.1 eV, or by 0.3 for an early metal's d and 0.7 for a metal's p."}, "notes": ["Our DFT code projects the states on free atoms' orbitals, made orthogonal by Löwdin's method, and our own script averages over energy, so counts and shares are approximate.", "A shell's centre is the mean energy of the middle 80% of its filled states, over all its element's atoms, and its marks are the means around their 10% and 90% points. Its count includes its share of the bonds, so a formally empty shell has one too.", "What a shell has below the lowest energy that is counted, as in the 2s bands of N, O and F, is left out, so its count can be short.", "In our tests against measurement (in arXiv:1505.05245 and arXiv:2007.11150), r²SCAN put the d states of Zn and Cd 1.6 to 3.2 eV too high.", "Energies are from the valence-band top, and states are counted down to −12 eV, or −17 for Rb 4p and Zn 3d. A shell may have gaps between its marks, so its centre is a mean and needn't be a level. Weight in a distant band can pull a mark far out, and the centre too.", "The shares of the highest filled and the lowest empty state are means over any states that are degenerate with them. Those within 0.3 eV can differ, since a flatter band nearby can outweigh that state.", "The empty d shell of Ca is projected on for the shares, and not for the counts.", "The d shell of Ca is wide enough to take in part of the neighbours' states, so its weight in the filled states can be too high.", "These states are calculated without spin–orbit coupling, which would split Rb 4p.", "The remaining notes are on the crystal's structure and ground state.", "The gap of a halide in r²SCAN is typically 25 to 35% too narrow, by our tests."], "caution": "Some of these results are doubtful; see the notes after them.", "values": {"filled_shells": {"Rb 4p": {"electrons_per_atom": 6.0, "centre_eV": -7.63, "lower_mark_eV": -7.8, "upper_mark_eV": -7.5}, "Zn 3d": {"electrons_per_atom": 10.0, "centre_eV": -2.43, "lower_mark_eV": -3.8, "upper_mark_eV": -0.2}, "F 2p": {"electrons_per_atom": 5.8, "centre_eV": -1.8, "lower_mark_eV": -3.4, "upper_mark_eV": -0.8}}, "shares_within_0.3_eV_of_the_valence_band_top_percent": {"F 2p": 55, "Zn 3d": 41, "Ca 3d": 1, "the rest": 2}, "shares_within_0.3_eV_of_the_conduction_band_bottom_percent": {"F 2p": 3, "the rest": 96}, "shares_of_the_highest_filled_state_percent": {"F 2p": 60, "Zn 3d": 39, "the rest": 1}, "shares_of_the_lowest_empty_state_percent": {"F 2p": 2, "the rest": 98}}, "structure": {"cell": {"a": 8.54}, "sites": [["Rb", "8c", 0.25, 0.25, 0.25], ["Ca", "4a", 0, 0, 0], ["Zn", "4b", 0.5, 0.5, 0.5], ["F", "24e", 0.2613, 0, 0]], "relaxed_in": "r²SCAN", "starting_structure": "a calculated one from the Alexandria database"}, "ground_state": {"method": "r²SCAN", "program": "our DFT code", "energy_above_hull_meV_per_atom": 0, "magnetic_order": "none"}, "notes_on_the_results": {"notes": ["The highest energy at which Rb 4p holds most of the states is −7.44 eV, and the next band begins 3.25 eV above that.", "The rest of the states lies in shells that aren't named, such as most elements' outer s, or in no orbital, as between the atoms. At the conduction-band bottom it is so large that the named shells are a poor description. Most metals' empty p shells aren't projected on, so their neighbours' counts and shares take in part of that weight."]}, "run_times": {"this_property": ["Our DFT code, r²SCAN single point with density of states, 2 runs (10 atoms, 5×5×5 k-mesh, 11×11×11 k-mesh for the density of states): 4 to 5 s each on 16 vCPUs (AMD EPYC).", "Of these, the runs added for the analysis of the shells (methods run: r²SCAN) used 80 vCPU-seconds.", "Of these, the runs added for the analysis of the band edges (methods run: r²SCAN) used 64 vCPU-seconds.", "A calculation may also rest on runs that weren't added for it."]}}